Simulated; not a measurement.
{"formula": "LaPtZn4", "space_group": "Pmma", "property": "plasma frequency and Fermi velocity", "method": {"name": "r²SCAN", "program": "The DFT code and BoltzTraP2 26.3.1", "known_error": "In our tests on 28 metals, its plasma frequencies missed the measured ones by 13% in the median and were mostly too high, most of all in the magnets Fe and FeSn, at 1.7 and 2.6 times the measured."}, "notes": ["BoltzTraP2 interpolated the bands from 2736 irreducible k-points. The sums over the Fermi surface are at 300 K, without spin–orbit coupling. The plasma frequency is Drude's, unscreened. All electrons are taken to have one mean free path λ, which isn't calculated. Correlations that make electrons heavier are left out."], "structure": {"cell": {"a": 7.457, "b": 4.259, "c": 7.142}, "sites": [["La", "2e", 0.25, 0, 0.3781], ["Pt", "2e", 0.25, 0, 0.7825], ["Zn", "2a", 0, 0, 0], ["Zn", "2f", 0.25, 0.5, 0.0353], ["Zn", "4j", 0.0609, 0.5, 0.6986]], "relaxed_in": "r²SCAN", "starting_structure": "a calculated one from the Alexandria database"}, "values": {"plasma_frequency_eV": 3.93, "rms_fermi_velocity_1e5_m_per_s": 4.7, "resistivity_times_mean_free_path_1e-16_ohm_m2": 16.6, "lowest_plasma_frequency_eV": 3.28, "highest_plasma_frequency_eV": 4.97, "resistivity_times_mean_free_path_along_best_axis_1e-16_ohm_m2": 11.2, "resistivity_times_mean_free_path_along_worst_axis_1e-16_ohm_m2": 22.5}, "ground_state": {"method": "r²SCAN", "program": "dft", "energy_above_hull_meV_per_atom": 89, "magnetic_order": "none"}, "notes_on_the_results": {"notes": ["The plasma frequency is 4.97 eV along b, 3.31 along c and 3.28 along a, with a root mean square of 3.93. On their own k-mesh, these sums have 0.51 states per eV and atom at the Fermi level.", "The resistivity times λ is 11.2 × 10⁻¹⁶ Ω m² along b, 21.5 along c and 22.5 along a, with a harmonic mean of 16.6."]}, "run_times": {"this_property": ["r²SCAN single point with band energies, 10 runs (12 atoms, 192 k-points): from 9 s (bands at 69 k-points) to 75 s (bands at 1,368 k-points) on 16 vCPUs, summing to 6.0 min.", "BoltzTraP2, band interpolation and Boltzmann transport, 5 runs (12 atoms, 7 bands): from 3 s (69 irreducible k-points) to 52 s (2,736 irreducible k-points) on 4 vCPUs (AMD EPYC), summing to 74 s.", "Together these used 1.7 vCPU-hours."]}}